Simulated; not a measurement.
{"series": "The Σ5 (001) twist boundary in fcc crystals", "what_changes": "the crystal", "about": "These values are gathered from the members' own records, and the series may have further members that aren't given here. A pair of members is compared in the methods that have both. The methods disagree on it if two put it in opposite orders, each by more than any stated margin, and it's otherwise too close to tell if one is within that margin. Signs are counted likewise. A percentage is null where the mean size is within the margin. Agreement between methods doesn't show that they're right.", "quantities": [{"quantity": "the boundary's energy, in J/m²", "methods_and_checks": [{"for": ["Ag", "Al", "Au", "Cu", "Ir", "Rh"], "about": "DFT at 0 K in the DFT code, on the lowest form that a search with potentials found, but for any that was set aside. r²SCAN relaxed it, and PBEsol and RPBE are single points, scaled to their own bulk volumes. The parted faces keep the boundary's repeat, with no larger reconstruction, and may keep part of the boundary. This sort missed its lab check, of clean boundaries in metals. The median of three of our higher-energy boundaries stood for a polycrystal. The energies were measured hot, and ours are at 0 K. Works of separation are unchecked."}, {"for": ["Co", "Ni", "Pd", "Pt"], "about": "DFT at 0 K in the DFT code, on the lowest form that a search with potentials found, but for any that was set aside. The parted faces keep the boundary's repeat, with no larger reconstruction, and may keep part of the boundary. This sort missed its lab check, of clean boundaries in metals. The median of three of our higher-energy boundaries stood for a polycrystal. The energies were measured hot, and ours are at 0 K. Works of separation are unchecked."}], "members": [{"member": "Ag", "r²SCAN": 0.452, "PBEsol": 0.544, "RPBE": 0.362}, {"member": "Al", "r²SCAN": 0.483, "PBEsol": 0.409, "RPBE": 0.354}, {"member": "Au", "r²SCAN": 0.309, "PBEsol": 0.422, "RPBE": 0.258}, {"member": "Co"}, {"member": "Cu", "r²SCAN": 0.824, "PBEsol": 0.859, "RPBE": 0.67}, {"member": "Ir", "r²SCAN": 1.34, "PBEsol": 1.477, "RPBE": 1.241}, {"member": "Ni"}, {"member": "Pd"}, {"member": "Pt"}, {"member": "Rh", "r²SCAN": 1.203, "PBEsol": 1.341, "RPBE": 1.093}]}, {"quantity": "the work of separation, in J/m²", "methods_and_checks": [{"for": ["Ag", "Al", "Au", "Cu", "Ir", "Rh"], "about": "DFT at 0 K in the DFT code, on the lowest form that a search with potentials found, but for any that was set aside. r²SCAN relaxed it, and PBEsol and RPBE are single points, scaled to their own bulk volumes. The parted faces keep the boundary's repeat, with no larger reconstruction, and may keep part of the boundary. This sort missed its lab check, of clean boundaries in metals. The median of three of our higher-energy boundaries stood for a polycrystal. The energies were measured hot, and ours are at 0 K. Works of separation are unchecked."}, {"for": ["Co", "Ni", "Pd", "Pt"], "about": "DFT at 0 K in the DFT code, on the lowest form that a search with potentials found, but for any that was set aside. The parted faces keep the boundary's repeat, with no larger reconstruction, and may keep part of the boundary. This sort missed its lab check, of clean boundaries in metals. The median of three of our higher-energy boundaries stood for a polycrystal. The energies were measured hot, and ours are at 0 K. Works of separation are unchecked."}], "members": [{"member": "Ag", "r²SCAN": 1.56, "PBEsol": 1.68, "RPBE": 0.88}, {"member": "Al", "r²SCAN": 1.65, "PBEsol": 1.76, "RPBE": 1.36}, {"member": "Au", "r²SCAN": 1.8, "PBEsol": 1.96, "RPBE": 1.07}, {"member": "Co"}, {"member": "Cu", "r²SCAN": 2.66, "PBEsol": 2.8, "RPBE": 1.84}, {"member": "Ir", "r²SCAN": 4.97, "PBEsol": 5.15, "RPBE": 4.04}, {"member": "Ni"}, {"member": "Pd"}, {"member": "Pt"}, {"member": "Rh", "r²SCAN": 4.09, "PBEsol": 4.33, "RPBE": 3.19}]}, {"quantity": "the excess volume, in Å³/Å²", "methods_and_checks": [{"for": ["Ag", "Al", "Au", "Cu", "Ir", "Rh"], "about": "DFT at 0 K in the DFT code, on the lowest form that a search with potentials found, but for any that was set aside. r²SCAN relaxed it, and PBEsol and RPBE are single points, scaled to their own bulk volumes. The parted faces keep the boundary's repeat, with no larger reconstruction, and may keep part of the boundary. This sort missed its lab check, of clean boundaries in metals. The median of three of our higher-energy boundaries stood for a polycrystal. The energies were measured hot, and ours are at 0 K. Works of separation are unchecked."}, {"for": ["Co", "Ni", "Pd", "Pt"], "about": "DFT at 0 K in the DFT code, on the lowest form that a search with potentials found, but for any that was set aside. The parted faces keep the boundary's repeat, with no larger reconstruction, and may keep part of the boundary. This sort missed its lab check, of clean boundaries in metals. The median of three of our higher-energy boundaries stood for a polycrystal. The energies were measured hot, and ours are at 0 K. Works of separation are unchecked."}], "members": [{"member": "Ag", "r²SCAN": 0.34}, {"member": "Al", "r²SCAN": 0.28}, {"member": "Au", "r²SCAN": 0.32}, {"member": "Co"}, {"member": "Cu", "r²SCAN": 0.3}, {"member": "Ir", "r²SCAN": 0.26}, {"member": "Ni"}, {"member": "Pd"}, {"member": "Pt"}, {"member": "Rh", "r²SCAN": 0.25}]}]}